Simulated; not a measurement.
{"formula": "Ti12Al3Sn", "space_group": "Pmmm", "property": "orbital make-up of the electronic states", "method": {"name": "r²SCAN, with Löwdin's projections of the states", "program": "our DFT code", "known_error": "In our tests on 61 crystals, our DFT code and VASP agreed within 0.05 eV on a centre and 1 point on a share nine times in ten, but another choice of orbitals often changes a share by 10 to 60% of itself, and typically moves a centre by 0.1 eV, or by 0.3 for an early metal's d and 0.7 for a metal's p."}, "notes": ["Our DFT code projects the states on free atoms' orbitals, made orthogonal by Löwdin's method, and our own script averages over energy, so counts and shares are approximate.", "A shell's centre is the mean energy of the middle 80% of its filled states, over all its element's atoms, and its marks are the means around their 10% and 90% points. Its count includes its share of the bonds, so a formally empty shell has one too.", "Energies are from the Fermi level, and states are counted down to −17 eV. A shell may have gaps between its marks, so its centre is a mean and needn't be a level. Weight in a distant band can pull a mark far out, and the centre too.", "Densities of states are of both spins, and are converged to about 5%, except beside narrow peaks and in dips. Those at the Fermi level are averaged over about 0.1 eV, so beside a steep edge they take in its tail.", "The rest of the states lies in shells that aren't named, such as most elements' outer s, or in no orbital, as between the atoms. Most metals' empty p shells aren't projected on, so their neighbours' counts and shares take in part of that weight.", "These states are calculated without spin–orbit coupling, which would split Sn 5p.", "The remaining notes are on the crystal's structure and ground state.", "r²SCAN can give a metal moments that are too large, or that the real one lacks, and can choose the wrong order."], "caution": "The crystal's structure or ground state is in some doubt; see the notes after the results.", "structure": {"cell": {"a": 5.187, "b": 5.19, "c": 10.336}, "sites": [["Ti", "2i", 0.2517, 0, 0], ["Ti", "2j", 0.2462, 0, 0.5], ["Ti", "2r", 0, 0.5, 0.1244], ["Ti", "2r", 0, 0.5, 0.3721], ["Ti", "4v", 0.5, 0.2478, 0.2442], ["Al", "1f", 0.5, 0.5, 0], ["Al", "2q", 0, 0, 0.2507], ["Sn", "1h", 0.5, 0.5, 0.5]], "relaxed_in": "r²SCAN", "starting_structure": "a calculated one from the Alexandria database"}, "values": {"filled_shells": {"Ti 3d": {"electrons_per_atom": 2.9, "centre_eV": -1.27, "lower_mark_eV": -3.1, "upper_mark_eV": -0.2}, "Al 3p": {"electrons_per_atom": 2.8, "centre_eV": -2.18, "lower_mark_eV": -4.0, "upper_mark_eV": -0.8}, "Sn 5s": {"electrons_per_atom": 1.3, "centre_eV": -8.34, "lower_mark_eV": -8.9, "upper_mark_eV": -5.4}, "Sn 5p": {"electrons_per_atom": 3.4, "centre_eV": -3.04, "lower_mark_eV": -4.5, "upper_mark_eV": -1.2}}, "states_at_the_fermi_level_per_eV_per_atom": 1.08, "mean_states_per_eV_per_atom_in_ranges_from_the_fermi_level": {"−1.5 to 0 eV": 1.16, "−0.3 to 0 eV": 1.13, "0 to 0.3 eV": 0.82, "0 to 1.5 eV": 1.03}, "shares_at_the_fermi_level_percent": {"Ti 3d": 79, "Al 3p": 6, "Sn 5p": 1, "the rest": 13}, "states_at_the_fermi_level_per_eV_per_atom_of_its_element": {"Ti 3d": 1.14, "Al 3p": 0.36, "Sn 5s": 0.026, "Sn 5p": 0.21}}, "ground_state": {"method": "r²SCAN", "program": "our DFT code", "energy_above_hull_meV_per_atom": 55, "magnetic_order": "ferromagnetic", "kind_of_order_is_decided_in_this_method": false}, "notes_on_the_results": {"notes": ["Within 1.5 eV of the Fermi level the density of states, per eV and atom and averaged over about 0.1 eV, is highest (1.52) at −1.45 eV. It stays above half of that from −1.83 to +0.13 eV, which reaches beyond those 1.5 eV. Within 1.5 eV of the Fermi level it is lowest (0.68) at the upper end of that range.", "The remaining notes are on the crystal's structure and ground state.", "The magnetic order is undecided, since the lowest states are too close to rank with confidence."]}, "run_times": {"this_property": ["Our DFT code, r²SCAN single point with density of states, 2 runs (16 atoms, 196 k-points, 1,183-point k-mesh for the density of states, spin-polarised): 78 s to 4.5 min each on 16 vCPUs."]}}